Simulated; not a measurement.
{"formula": "Cs4IrO4", "space_group": "C2/m", "property": "magnetic ordering temperature, exchange couplings and magnons", "method": {"name": "r²SCAN fit to collinear orders' energies, with a classical Monte Carlo", "program": "Our DFT code and UppASD 6.0.2", "known_error": "On insulators in our tests, it came within a quarter of the measured ordering temperature for 8 of 17, and was mostly too high."}, "notes": ["The couplings are from the energies of collinear orders, with the relaxed crystal held. 14 runs were made, in cells of up to 36 atoms. The k-meshes have 24 to 50 points.", "The magnons are from linear spin-wave theory without anisotropy.", "The Curie–Weiss temperature is much rougher than an ordering temperature, and can have the wrong sign where couplings compete.", "A coupling's neighbours are the number of such pairs that an atom of its first site has, on average.", "With the same couplings, quantum spins S would have mean-field and Curie–Weiss temperatures (S + 1)/S times as large as these classical ones.", "The values leave out spin–orbit coupling.", "The remaining notes are on the crystal's structure and ground state.", "The magnetic orders were compared without spin–orbit coupling, which is strong on Ir, and can change which is lowest.", "r²SCAN can choose the wrong magnetic order, or give one to a crystal that really has none."], "caution": "Some of these results are doubtful; see the notes after them.", "values": {"neel_temperature_K": 11, "mean_field_temperature_K": 17, "curie_weiss_temperature_K": -21, "model_keeps_the_order": true, "magnon_bandwidth_meV": 3.7, "fastest_magnon_speed_km_per_s": 2.4, "slowest_magnon_speed_km_per_s": 0.9, "mean_spins_with_what_they_induce_μB": {"Ir": 3.0}, "chief_couplings": [{"pair": "Ir–Ir", "distance_Å": 6.21, "neighbours": 4, "spins": "opposed", "J_meV": -1.0}, {"pair": "Ir–Ir", "distance_Å": 6.73, "neighbours": 2, "spins": "parallel", "J_meV": -0.43}, {"pair": "Ir–Ir", "distance_Å": 6.73, "neighbours": 2, "spins": "parallel", "J_meV": 0.18}, {"pair": "Ir–Ir", "distance_Å": 7.81, "neighbours": 4, "spins": "opposed", "J_meV": -0.21}]}, "structure": {"cell": {"a": 10.432, "b": 6.727, "c": 6.739, "beta": 109.06}, "sites": [["Cs", "4i", 0.1907, 0, 0.5872], ["Cs", "4i", 0.3843, 0, 0.1559], ["Ir", "2a", 0, 0, 0], ["O", "8j", 0.108, 0.2014, 0.1797]], "relaxed_in": "r²SCAN", "starting_structure": "a calculated one from the Materials Project"}, "ground_state": {"method": "r²SCAN", "program": "our DFT code", "energy_above_hull_meV_per_atom": 0, "magnetic_order": "antiferromagnetic"}, "notes_on_the_results": {"notes": ["They are fitted to E = −Σ J e·e over pairs of unit vectors, so a positive J favours parallel spins. There are 4 couplings, out to 7.8 Å, which take in those of longer bonds. The fit misses the energies by 0.05 meV per spin, where those energies span 4.9 meV per spin. So large a misfit could hide weak couplings that matter, so the results are rough.", "All of one atom's couplings add up to: Ir +4.36 meV. In such a sum each counts as positive where it favours this order. In the model, parallel spins lie 4.8 meV per spin above this order, with the structure held.", "In the model this order is stable against every small turn, so no spiral, canting or other order lies lower.", "The remaining notes are on the crystal's structure and ground state.", "An estimate puts this formula's other structure higher. It rests on a stored DFT result in VASP's r²SCAN, shifted by a fit to the scale of our DFT code's r²SCAN. Only the shift depends on a structure that a learned potential relaxed.", "Without a U, the gap in r²SCAN of a compound with moments on an open d shell can be several times too narrow."]}, "run_times": {"this_property": ["Our DFT code, r²SCAN single point, 14 runs (spin-polarised): from 10 s (18 atoms, 48 k-points) to 21 s (36 atoms, 24 k-points) on 16 vCPUs (AMD EPYC), summing to 3.3 min.", "UppASD, classical Heisenberg Monte Carlo temperature scan with the model's ground state and spin waves (2 spins and 12 couplings per cell, supercells of some thousands of spins): 24 s on 16 vCPUs (Intel Xeon).", "Together these used 59 vCPU-minutes."]}}